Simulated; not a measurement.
{"formula": "NbCr2Ni9", "space_group": "P4/mmm", "property": "electric field gradients and quadrupole couplings", "method": {"name": "r²SCAN", "program": "our DFT code", "known_error": "In our tests on 74 crystals, none a known magnet or with a U, 83 quadrupole couplings lay typically 10% from the measured ones, but small ones can be far off, and in four salts with nearly degenerate d orbitals Fe's Mössbauer splittings were mostly 1.6 to 3 times too large."}, "notes": ["The gradients are for atoms at rest. Vzz is the tensor's principal value of largest size. A coupling is the size of eQVzz/h, for the isotope's tabulated quadrupole moment Q (Stone, IAEA, INDC(NDS)-0833, 2021). A site's number counts its element's sites in the structure's order.", "The gradient at Ni1, Ni2, Ni3 and Ni4 is less sure than the known error says. In our repeats of gradients over 0.3 × 10²¹ V/m² that passed our other checks, our DFT code's and VASP's sizes differed by over a quarter at 17 of 48 sites of Ni and 12 of 44 of Ir, against 4% of all others.", "The gradients are those of the magnetic state, whose order, uneven filling of the orbitals or slight distortion can give a site a gradient or an asymmetry that the structure's symmetry forbids. Where it makes a site's atoms differ, the largest is given. An NQR line leaves out the hyperfine field of that order, which would split it.", "The remaining notes are on the crystal's structure and ground state.", "r²SCAN puts the magnetic metals Cr, Fe and Co too low in energy beside many of their compounds, so one that has been made can seem unstable, most of all where that element is among its competing phases.", "r²SCAN can give a metal moments that are too large, or that the real one lacks, and can choose the wrong order."], "caution": "Some of these results are doubtful; see the notes after them.", "structure": {"cell": {"a": 3.582, "c": 10.667}, "sites": [["Nb", "1a", 0, 0, 0], ["Cr", "2g", 0, 0, 0.3401], ["Ni", "1c", 0.5, 0.5, 0], ["Ni", "2e", 0, 0.5, 0.5], ["Ni", "2h", 0.5, 0.5, 0.3347], ["Ni", "4i", 0, 0.5, 0.1698]], "relaxed_in": "r²SCAN", "starting_structure": "a calculated one from the Alexandria database"}, "values": {"sites": {"Nb": {"Vzz_1e21_V_per_m2": 0.2, "asymmetry": 0.0, "Vzz_axis": "along c", "isotope": "93Nb", "quadrupole_coupling_size_MHz": 1.53, "highest_NQR_line_MHz": 0.255}, "Cr": {"Vzz_1e21_V_per_m2": -0.45, "asymmetry": 0.0, "isotope": "53Cr", "quadrupole_coupling_size_MHz": 1.65, "highest_NQR_line_MHz": 0.823}, "Ni1": {"Vzz_1e21_V_per_m2": -3.91, "asymmetry": 0.0, "isotope": "61Ni", "quadrupole_coupling_size_MHz": 15.3, "highest_NQR_line_MHz": 7.66}, "Ni2": {"Vzz_1e21_V_per_m2": -3.33, "asymmetry": 0.23, "isotope": "61Ni", "quadrupole_coupling_size_MHz": 13.1, "highest_NQR_line_MHz": 6.59}, "Ni3": {"Vzz_1e21_V_per_m2": -2.2, "asymmetry": 0.0, "isotope": "61Ni", "quadrupole_coupling_size_MHz": 8.63, "highest_NQR_line_MHz": 4.31}, "Ni4": {"Vzz_1e21_V_per_m2": -2.27, "asymmetry": 0.35, "isotope": "61Ni", "quadrupole_coupling_size_MHz": 8.88, "highest_NQR_line_MHz": 4.53}}}, "ground_state": {"method": "r²SCAN", "program": "our DFT code", "energy_above_hull_meV_per_atom": 25, "magnetic_order": "ferromagnetic"}, "notes_on_the_results": {"notes": ["By Löwdin's projections, Nb's d orbitals hold 4.48 electrons, and dxy + dx²−y² − (dxz + dyz)/2 − dz² is −0.02, with z along the axis of Vzz. These counts move charge from anions to cations, so they compare only between sites with like neighbours, and to about 0.03 electron. A positive imbalance makes Vzz more positive, but uneven p orbitals, which aren't counted, often outweigh it.", "At Cr, Ni1, Ni2, Ni3 and Ni4, a coarser mesh of k-points may change the gradient by up to a quarter, or by 0.04 × 10²¹ V/m² where it is small."]}, "run_times": {"this_property": ["Our DFT code, r²SCAN single point with electric field gradients, 2 runs (12 atoms, spin-polarised): 49 s (1,296 k-points) and 50 s (600 k-points) on 16 vCPUs (AMD EPYC).", "Our DFT code, r²SCAN single point (12 atoms, 784 k-points, spin-polarised): 44 s on 16 vCPUs (AMD EPYC).", "Together these used 38 vCPU-minutes."]}}